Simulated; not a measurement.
{"formula": "Ru2VGa", "space_group": "Fm-3m", "property": "phonon spectrum", "method": {"name": "harmonic phonons by finite displacements in r²SCAN", "program": "The DFT code for the forces and phonopy 4.13 for the interpolation, with our own scripts for the force constants and sums", "known_error": "In our tests on crystals that r²SCAN makes metals without moments, the entropy at 298 K was typically 2% from the measured one and at worst 13% too low (13 crystals), the highest optical frequency at Γ, without any longitudinal shift, typically 4% and at worst 14% (14), and the zone's boundary wasn't tested."}, "notes": ["The force constants are from frozen waves at 6 distinct wavevectors, on a superlattice that is at least 11 Å across.", "The electrons are smeared by 0.15 eV, which weakens any anomaly that comes from the Fermi surface.", "The sums over the modes are given whether or not the crystal survives to each temperature, and leave out anharmonicity, thermal expansion and the electrons' part.", "The k-points can move a metal's low modes far: in our tests a denser mesh raised one by half in one metal, and made a large imaginary one real in another.", "An instability that the Fermi surface causes between the calculated wavevectors could be missed, as could a weak one to a uniform strain.", "The Debye temperature is that of a Debye spectrum with the same mean frequency, and can lie far from the usual one, which rests on the sound waves.", "The dispersion's lines are in the reciprocal axes of the conventional cell, and run from Γ up to the wave that doubles the primitive cell. A point with * is interpolated, which is least sure for the lowest branches, and can make a real mode imaginary."], "values": {"has_imaginary_modes": false, "highest_frequency_cm-1": 333, "optical_frequencies_at_gamma_cm-1": [191, 191, 191, 234, 234, 234, 252, 252, 252], "frequencies_at_zone_boundary_cm-1": {"X": [134, 134, 151, 151, 163, 177, 193, 193, 247, 268, 268, 319], "L": [143, 143, 161, 161, 195, 204, 212, 212, 249, 257, 257, 287]}, "dispersion_cm-1": {"(ζ, 0, 0)": {"ζ = 0": [0, 0, 0, 191, 191, 191, 234, 234, 234, 252, 252, 252], "ζ = 1/4*": [52, 52, 91, 194, 194, 215, 216, 216, 245, 255, 259, 259], "ζ = 1/2": [97, 97, 159, 181, 181, 201, 201, 210, 222, 264, 264, 316], "ζ = 3/4*": [129, 129, 154, 154, 183, 185, 198, 198, 221, 267, 267, 332], "ζ = 1": [134, 134, 151, 151, 163, 177, 193, 193, 247, 268, 268, 319]}, "(ζ, ζ, 0)": {"ζ = 0": [0, 0, 0, 191, 191, 191, 234, 234, 234, 252, 252, 252], "ζ = 1/4*": [70, 72, 122, 196, 199, 202, 208, 239, 241, 254, 257, 266], "ζ = 1/2": [108, 115, 160, 181, 195, 211, 212, 221, 246, 253, 257, 286], "ζ = 3/4*": [131, 132, 159, 172, 175, 192, 201, 204, 251, 259, 274, 295], "ζ = 1": [134, 134, 151, 151, 163, 177, 193, 193, 247, 268, 268, 319]}, "(ζ, ζ, ζ)": {"ζ = 0": [0, 0, 0, 191, 191, 191, 234, 234, 234, 252, 252, 252], "ζ = 1/8*": [48, 48, 76, 196, 196, 207, 229, 229, 230, 253, 253, 258], "ζ = 1/4*": [86, 86, 141, 196, 198, 198, 218, 218, 252, 255, 255, 270], "ζ = 3/8*": [119, 119, 179, 181, 181, 204, 213, 213, 246, 257, 257, 287], "ζ = 1/2": [143, 143, 161, 161, 195, 204, 212, 212, 249, 257, 257, 287]}}, "density_of_states": {"bin_width_cm-1": 20, "percent_of_modes": [0, 0, 0, 1, 2, 4, 9, 7, 10, 15, 15, 7, 12, 11, 5, 2, 1]}, "mean_frequency_cm-1": 203, "mean_frequency_by_element_cm-1": {"Ru": 193, "V": 222, "Ga": 202}, "debye_temperature_of_the_mean_frequency_K": 389, "widest_gap_cm-1": 0, "zero_point_energy_meV_per_atom": 37.7, "vibrational_free_energy_meV_per_atom": {"50 K": 38, "100 K": 36, "200 K": 22, "298 K": -2, "600 K": -117, "1000 K": -329}, "vibrational_entropy_J_per_K_mol_atoms": {"50 K": 1.2, "100 K": 6.8, "200 K": 18.9, "298 K": 27.6, "600 K": 44.3, "1000 K": 56.9}, "isochoric_heat_capacity_J_per_K_mol_atoms": {"50 K": 3.7, "100 K": 13.1, "200 K": 20.8, "298 K": 22.9, "600 K": 24.4, "1000 K": 24.8}, "isochoric_specific_heat_at_298_K_J_per_g_K": 0.284, "mean_on_site_force_constant_N_per_m": {"Ru": 238, "V": 156, "Ga": 182}, "rms_displacement_along_one_axis_at_298_K_Å": {"Ru": 0.053, "V": 0.062, "Ga": 0.062}, "rms_displacement_along_one_axis_at_0_K_Å": {"Ru": 0.031, "V": 0.04, "Ga": 0.036}}, "structure": {"cell": {"a": 5.973}, "sites": [["Ru", "8c", 0.25, 0.25, 0.25], ["V", "4a", 0, 0, 0], ["Ga", "4b", 0.5, 0.5, 0.5]], "relaxed_in": "r²SCAN", "starting_structure": "a calculated one from the Materials Cloud three-dimensional crystals database, as copied in the data set Massive Atomic Diversity"}, "ground_state": {"method": "r²SCAN", "program": "dft", "energy_above_hull_meV_per_atom": 0, "magnetic_order": "none"}, "notes_on_the_results": {"notes": ["The zone's boundary is listed only where a wave doubles the cell. The softest mode there has 51% of its kinetic energy on Ru and 44% on Ga, and moves the atoms mostly across the wavevector. Ga moves furthest.", "The spectrum has no gap wider than 6 cm⁻¹."]}, "run_times": {"this_property": ["r²SCAN single point (4 atoms, 3,456 k-points): 10 s on 4 vCPUs (AMD EPYC).", "r²SCAN single point, 11 runs: from 23 s (4 atoms, 3,456 k-points) to 1.8 min (16 atoms, 864 k-points) on 16 vCPUs (AMD EPYC), summing to 12 min.", "phonopy, phonon spectrum and thermal properties from given force constants (4 atoms): 1 s on 4 vCPUs (AMD EPYC).", "phonopy, phonon density of states from given force constants (4 atoms): 2 s on 4 vCPUs (AMD EPYC).", "phonopy, phonon dispersion from given force constants (4 atoms): 1 s on 4 vCPUs (AMD EPYC).", "Together these used 3.3 vCPU-hours."]}}